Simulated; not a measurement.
{"material": "P6/mmm ThIr₅(0001) on P-31c Ti₃O(0001)", "family": "joints between two conductors", "design": {"substrate": "Ti3O", "film": "ThIr5", "fit": 1}, "method": "One abrupt interface between two stoichiometric slabs in vacuum, at 0 K, with the film strained to the substrate. Indices are on the axes of each space group's standard setting. Each crystal was relaxed beforehand in r²SCAN+rVV10 in VASP. The learned potential PET-MAD ranked its faces and endings, and with D3 chose the arrangement, and but for magnetic metals and some other magnets set the film's thinning and inner displacements and each slab's far face, which DFT holds as they are. r²SCAN+rVV10 in our DFT code (PAW, 480 eV, dipole correction) relaxed up to 6 Å on each side of the interface, and the same atoms of each slab alone, for up to three pairs of endings. The values are those of the pair with the highest work of separation less the cost of its two cuts, which is the potential's less what the bare slabs gain in DFT.", "check_against_measurements": {"summary": "The works were compared with published values for 30 pairs. The 6 pairs of solid elements, whose values rest on estimated surface energies, were 0.27 J/m² off (root mean square), but the 24 of a metal on a carbide, nitride or boride, mostly measured as liquid drops and then raised by 28% (the median by which the solid metals' calculated surface energies exceed their liquids' measured surface tensions), were 1.3 J/m² too high on average, and their differences hardly beat predicting none (1.15 against 1.26 J/m²). The work functions of 41 faces, nearly all of elements, were 0.31 eV off, and 0.11 eV too low on average. Works between other compounds, and the distance, are unchecked. About a fifth of the library was added after this comparison: most of its magnets, ordered alloys and semimetals, every crystal of over 24 atoms, and those with Pr, Nd or a noble gas.", "properties": {"work of separation": {"bar": "missed, with an error in a change of 1.18 J/m², against a bar of 0.45 and 1.44 for predicting no change", "least_change_taken_as_resolved": "1.45 J/m²"}, "contact potential": {"bar": "missed, with an error in a change of 0.41 eV, against a bar of 0.30 and 0.82 for predicting no change", "least_change_taken_as_resolved": "0.45 eV"}}}, "warnings": ["Nothing tests how far the two crystals would react in time, or whether this interface could be grown. Other faces, endings or oxygen contents can give very different values."], "caution": "Some of these results are doubtful; see the notes after them.", "substrate": {"formula": "Ti3O", "space_group": "P-31c", "lattice_lengths_A": [5.127, 5.127, 9.462], "face": "(0001)", "cells_in_the_ending": 1, "outer_planes_before_relaxing": "Ti₃, Ti₃ at 2.2 Å", "on_the_relaxed_bare_face": "each element's outermost atom lies at a depth of 0.0 Å for Ti and 3.4 Å for O", "bare_work_function_eV": 4.68}, "film": {"formula": "ThIr5", "space_group": "P6/mmm", "lattice_lengths_A": [5.281, 5.281, 4.333], "face": "(0001)", "cells_in_the_ending": 1, "outer_planes_before_relaxing": "Ir₃, ThIr₂ at 2.2 Å", "on_the_relaxed_bare_face": "each element's outermost atom lies at a depth of 0.0 Å for Ir and 2.3 Å for Th", "note": "The lattice lengths are the unstrained crystal's, and the bare levels the strained film's.", "bare_work_function_eV": 5.34}, "fit": "1 cell of ThIr₅(0001) on 1 of Ti₃O(0001), with [2-1-10] along [11-20], in 22.8 Å² and 42 atoms; the film is strained by −2.9% and −2.9% in the plane and +2.1% along its normal", "values": {"work_of_separation_J_per_m2": 7.06, "shortest_distance_across_A": 2.59, "contact_potential_eV": 0.65}, "standard_errors": {}, "definitions": {"work_of_separation_J_per_m2": "The energy to part the interface into two relaxed slabs, with the film still strained.", "shortest_distance_across_A": "The shortest distance between an atom of the substrate and one of the film.", "contact_potential_eV": "The film's work function less the substrate's, on the bare faces that join."}, "search": ["the learned potential PET-MAD, with D3's dispersion, relaxed 48 placings of 6 pairs of endings, and has a work of separation of 7.59 J/m² for this one", "Ti₃O ends, before relaxing and in one cell of its face, in Ti₃, Ti₃ at 2.2 Å", "ThIr₅ ends, before relaxing and in one cell of its face, in Ir₃, ThIr₂ at 2.2 Å"], "other_endings": [], "bonding": "shortest distance across 2.59 Å (Ir–Ti, the film's atom first); contacts within 1.17 times their covalent radii and 0.7 Å of both atoms' shortest: Ir–Ti 52.7 per nm² at 2.59–3.16 Å", "structure": {"cell_A": [[5.127, 0.0, 0.0], [-2.563, 4.44, 0.0], [0.0, 0.0, 40.32]], "symbols": "O O Ti Ti Ti Ti Ti Ti O O Ti Ti Ti Ti Ti Ti O O Ti Ti Ti Ti Ti Ti Th Ir Ir Ir Ir Ir Th Ir Ir Ir Ir Ir Th Ir Ir Ir Ir Ir", "substrate_atoms": 24, "positions_from_the_learned_potential_A": [[2.56, 4.44, 7.3], [2.56, 1.48, 7.3], [3.34, 2.96, 8.24], [3.45, 0.07, 8.25], [0.89, 1.42, 8.25], [-0.83, 1.48, 10.51], [-0.87, 4.42, 10.51], [1.7, 2.98, 10.51], [2.56, 4.44, 11.74], [0.0, 2.96, 11.75], [0.83, 1.48, 13.0], [0.87, 4.41, 13.0], [-1.69, 2.98, 13.0], [1.74, 2.97, 15.21], [1.7, 0.03, 15.21], [4.25, 1.44, 15.22], [-2.53, 4.42, 16.45], [2.54, 1.5, 16.45], [-1.69, 2.93, 17.7], [3.48, 0.11, 17.7], [0.82, 1.48, 17.69], [-0.84, 1.51, 20.7], [1.72, 0.03, 19.83], [1.72, 2.99, 19.83], [-0.86, 1.5, 32.93], [1.71, 0.02, 33.02], [1.7, 2.99, 33.02], [2.02, 1.51, 30.81], [0.27, 3.46, 30.81], [-2.29, 4.0, 30.81], [-0.86, 1.51, 28.45], [1.7, 0.03, 28.65], [1.71, 2.99, 28.65], [1.96, 1.51, 26.41], [0.3, 3.51, 26.41], [-2.26, 3.95, 26.41], [-0.85, 1.5, 24.35], [1.71, 0.03, 24.2], [1.71, 2.98, 24.2], [1.98, 1.51, 21.96], [0.29, 3.49, 21.97], [-2.27, 3.97, 21.97]], "relaxed_positions_A": [[2.56, 4.44, 7.3], [2.56, 1.48, 7.3], [3.34, 2.96, 8.24], [3.45, 0.07, 8.25], [0.89, 1.42, 8.25], [-0.83, 1.48, 10.51], [-0.87, 4.42, 10.51], [1.7, 2.98, 10.51], [2.56, 4.44, 11.74], [0.0, 2.96, 11.75], [0.83, 1.48, 13.0], [0.87, 4.41, 13.0], [-1.69, 2.98, 13.0], [1.73, 2.96, 15.21], [1.7, 0.02, 15.21], [4.24, 1.44, 15.23], [-2.54, 4.41, 16.46], [2.52, 1.49, 16.46], [-1.7, 2.92, 17.73], [3.48, 0.1, 17.73], [0.82, 1.47, 17.72], [-0.83, 1.54, 20.72], [1.73, 0.05, 19.86], [1.74, 3.01, 19.86], [-0.82, 1.55, 32.99], [1.75, 0.07, 33.08], [1.74, 3.03, 33.08], [2.06, 1.56, 30.87], [0.31, 3.5, 30.87], [-2.25, 4.05, 30.87], [-0.81, 1.55, 28.51], [1.75, 0.08, 28.71], [1.75, 3.04, 28.71], [1.88, 1.54, 26.47], [0.4, 3.66, 26.44], [-2.17, 3.89, 26.47], [-0.82, 1.55, 24.51], [1.72, 0.09, 24.22], [1.77, 3.02, 24.23], [2.05, 1.55, 22.02], [0.31, 3.51, 22.02], [-2.26, 4.04, 22.01]], "largest_force_eV_per_A": 0.033}, "notes_on_the_results": {"warnings": ["In the joined cell, through much of the slab of ThIr₅, some distances between neighbours have changed by about 0.3 Å beyond any strain, so it may no longer have the structure that is named."]}, "run_times": ["structure search with the learned potential PET-MAD and D3 (42 atoms): 126 s on 16 vCPUs (Intel Xeon).", "r²SCAN+rVV10 relaxation of a slab in our DFT code, 4 runs (18 to 42 atoms): 35 to 224 s each on 16 vCPUs (AMD EPYC).", "r²SCAN+rVV10 single point of a slab in our DFT code, 3 runs (18 to 42 atoms): 26 to 97 s each on 16 vCPUs (AMD EPYC)."]}